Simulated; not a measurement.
{"step": "HfBr4* + H* → HfBr3* + HBr*", "face": "HfSi(210)", "about": "Part of a network of reactions for the thermal atomic layer deposition of HfSi on itself. The slab was cut from the crystal at rev-vdW-DF2's lattice (a = 6.878, b = 3.778, c = 5.234 Å), and is 6.0 Å thick, with its lowest 42% of atoms held and Si outermost. In rev-vdW-DF2 it had the lowest surface energy of 39 endings of 9 low-index faces that aren't polar, each in its smallest cell, at chemical potentials midway between those of the film's equilibria with its two neighbouring solids. In rev-vdW-DF2's tests of this slab with Cl, CO and an adatom, a finer k-mesh than the energies' moved an energy of adsorption by up to 0.004 eV (0.2%), a wider cell (where the site was the same) by 0.009 eV (0.5%), and more held layers by 0.07 eV (4.1%), where the percentages are of those energies' mean size.", "method": "Plane-wave PAW DFT in our DFT code. rev-vdW-DF2 made the structures and vibrations, from starts that learned potentials proposed, and r²SCAN+rVV10, optB88-vdW and RPBE are single points on those structures. optB88-vdW is close kin to rev-vdW-DF2, so their agreement shows little, and RPBE has no dispersion, so it binds large fragments too weakly. A star marks what is adsorbed. Each fragment is alone in its cell on a clean face, where a film that grows is crowded and rough. Energies are electronic, with no zero-point energy unless they say so. The slab is Hf24Si24, with its lowest 20 atoms held, in a cell of 1.07 nm² by 22.5 Å, with a dipole correction. Its k-mesh is 2×2 shifted for structures and 3×3 for energies, which are extrapolated from a Gaussian smearing of 0.2 eV. Each energy had a search for lower electronic states. rev-vdW-DF2's also tested for a magnet, and the other methods have spin only where it found one. Wavenumbers are with the slab held still, so by the reduced mass the stretch of a bond to one of its atoms is too low, by up to about half where that atom is much the lighter. Reactants and products are each at their lowest found, and apart, from runs that aren't among those timed here. For a metal complex that any cycle doses, a whole silane, H2, O2, O3 and N2O, that is only among the forms in which it lands from the gas. Atoms count as bonded within 1.22 times the sum of their covalent radii plus 0.1 Å, and hollows of different stacking aren't told apart.", "search": "The learned potential PET-MAD began 36 scans and 80 guesses with the bonds half made, and refined the lowest, which it also tried at 24 other places. Another learned potential climbed from 32 copies of the lowest tops. DFT tried 1 of the lowest paths, and a lower one may exist. Moves between sites and conformers are taken to be faster than the step. One calculator jumped between all these structures, which is the likely cause of any warning on its trajectory's energy.", "known_errors": ["Against 15 barriers of small molecules on Ru, Rh, Ir and NiAl, derived from measurements (three are those of functionals that match molecular beams, one of them RPBE), the mean absolute error was 0.41 eV (46% of the mean size) in rev-vdW-DF2, 0.50 (55%) in r²SCAN+rVV10, 0.35 (39%) in optB88-vdW and 0.16 (18%) in RPBE. On average rev-vdW-DF2 put the 7 from the gas 0.56 eV (77%) too low, the 5 splittings on the surface 0.29 eV (31%) too low and the 3 recombinations 0.28 eV (22%) too high. In rev-vdW-DF2, 29 differences between them of over 0.2 eV (0.87 on average) were 58% off, and 86% had the right sign. So rev-vdW-DF2 missed our pass mark (0.2 eV and 25%, with differences under 50% off and 85% right in sign). RPBE met it. Trends between faces are barely tested. No measured case had a halogen, a precursor or a large ligand, or was on Mo or a silicide.", "In all 26 whole reactions that were checked against tabulated enthalpies (of metal halides, carbonyls and RuO₄), all four methods put the way from the gaseous precursor to the film too far uphill, by a mean 1.6 to 1.9 eV a molecule (47% to 57% of the mean size). Their spread doesn't show this error, and how it's shared among the steps is unknown.", "A random 162 steps were searched again on PET-MAD alone, about three times as hard and from another seed. In rev-vdW-DF2 its top was over 0.1 eV lower (about 14% of a typical barrier) in 24, and that much higher in 11. Only 10 of the lower ones were converged saddles that lead to the products, and those were at most 0.5 eV lower.", "As a test of the program alone, VASP made r²SCAN+rVV10 single points on the same structures for 1099 steps of smaller fragments without spin. Its barriers differed from our DFT code's by a mean 0.004 eV (0.6% of their mean size), and by at most 0.03."], "outcome": "The top is a saddle that was converged on DFT's forces, with a negative curvature along its mode. DFT relaxations from its two sides gave the structures before and after it. Those could stop at 0.05 eV/Å, so either may be a shelf and no true minimum. It's the highest point of a path of several stages, not all of which DFT followed.", "top_above_the_reactants_eV": {"rev-vdW-DF2": 1.96, "r²SCAN+rVV10": 2.05, "optB88-vdW": 2.0, "RPBE": 1.9, "range": "0.15 eV, 8% of their mean size (0.09 eV without RPBE)"}, "reaction_energy_eV": {"rev-vdW-DF2": 1.42, "r²SCAN+rVV10": 1.48, "optB88-vdW": 1.46, "RPBE": 1.24, "range": "0.24 eV, 17% of their mean size (0.06 eV without RPBE)", "signs": "agree"}, "rates": {"about": "By transition-state theory, at kT/h over the highest in free energy of the top and the two sides, with no tunnelling, diffusion or count of equivalent paths. Where two fragments meet, a constant is per site, and is to be multiplied by both coverages. The adsorbate's atoms vibrate harmonically on a rigid slab, with imaginary modes and those under 50 cm⁻¹ raised to that, which understates the entropy of what is loosely bound.", "°C": [200, 300, 400], "forward": {"rev-vdW-DF2_zero_point_change_to_the_top_eV": -0.01, "rev-vdW-DF2_prefactor_over_the_top_at_300_°C_per_s": "2.5e+13", "log10_rate_constant_per_s": {"rev-vdW-DF2": [-7.4, -3.7, -1.1], "r²SCAN+rVV10": [-8.3, -4.5, -1.8], "optB88-vdW": [-7.8, -4.1, -1.4], "RPBE": [-6.7, -3.1, -0.6], "range": [1.6, 1.4, 1.2], "range_without_RPBE": [0.9, 0.8, 0.7]}}, "backward": {"rev-vdW-DF2_zero_point_change_to_the_top_eV": -0.02, "rev-vdW-DF2_prefactor_over_the_top_at_300_°C_per_s": "1.2e+12", "log10_rate_constant_per_s": {"rev-vdW-DF2": [6.6, 7.6, 8.2], "r²SCAN+rVV10": [6.2, 7.3, 8.0], "optB88-vdW": [6.5, 7.5, 8.2], "RPBE": [5.2, 6.4, 7.3], "range": [1.4, 1.2, 0.9], "range_without_RPBE": [0.4, 0.3, 0.2]}}}, "in_rev-vdW-DF2": {"apart": {"HfBr4*": "Hf to 3 Hf and 2 Si; Br to 1 Hf (×3)", "H*": "H to 2 Hf", "HfBr3*": "Hf to 3 Hf and 2 Si; Br to 1 Hf (×3)", "HBr*": "Br to 1 Hf"}, "along_the_path": {"before": {"eV_against_the_top_on_the_structures_mesh": -1.41, "parting_Hf1–Br3_Å": 2.53, "forming_Br3–H6_Å": 4.33, "bonded": "Hf to 3 Hf and 2 Si; Br to 1 Hf (×3); H to 1 Hf and 1 Si"}, "top": {"eV_against_the_top_on_the_structures_mesh": 0.0, "parting_Hf1–Br3_Å": 2.57, "forming_Br3–H6_Å": 2.54, "bonded": "Hf to 3 Hf and 2 Si; Br to 1 Hf (×3)"}, "after": {"eV_against_the_top_on_the_structures_mesh": -0.17, "parting_Hf1–Br3_Å": 2.89, "forming_Br3–H6_Å": 1.45, "bonded": "Hf to 3 Hf and 2 Si; Br to 1 Hf (×3)"}}, "at_the_top": {"bonds_to_the_slab_Å": {"Hf1–Si(s)": [2.63, 2.96], "Hf1–Hf(s)": [3.26, 3.46, 3.48], "Br2–Hf(s)": [2.85], "Br4–Hf(s)": [2.95], "Br5–Hf(s)": [2.75]}, "own_bonds_Å": {"Hf1–Br2": 3.05, "Hf1–Br3": 2.57, "Hf1–Br4": 2.62, "Hf1–Br5": 2.64, "Br2–H6": 1.48}, "bader_charge_e": -0.2, "bader_charges_e": {"Hf1": 1.67, "Br2": -0.21, "Br3": -0.6, "Br4": -0.63, "Br5": -0.6, "H6": 0.18}, "work_function_eV": {"clean": 4.4, "with_it": 4.38}, "d_band_centre_of_the_bonded_atoms_when_clean_eV": 1.4, "largest_move_of_a_slab_atom_Å": 0.2, "wavenumbers_cm-1": "139i 28 36 43 53 62 72 89 95 102 114 124 133 175 187 228 476 2090", "structure_Å": "Hf1 0.00 0.00 1.70; Br2 -0.87 2.83 2.42; Br3 -2.05 -0.37 3.21; Br4 2.21 1.30 2.22; Br5 1.38 -2.15 2.39; H6 -2.09 2.14 2.90; Si(s) -0.28 0.07 -0.91; Hf(s) 2.13 1.24 -0.73; Hf(s) 1.50 -2.04 -0.35; Hf(s) -0.88 2.61 -0.42; Si(s) -1.26 -2.04 -0.02"}}, "run_times": ["a search for a fragment's poses with the learned potential PET-MAD (53 atoms): 416 s on 16 vCPUs (Intel Xeon).", "a search for a step's saddles with the learned potential PET-MAD (54 atoms): 2,130 s on 16 vCPUs (Intel Xeon).", "rev-vdW-DF2 search for a saddle and its ends in our DFT code, with the learned potential PET-MAD choosing the steps, 2 runs (54 atoms): 629 to 3,035 s each on 16 vCPUs (AMD EPYC, Intel Xeon).", "rev-vdW-DF2 relaxation of a slab in our DFT code (48 atoms): 69 s on 16 vCPUs (Intel Xeon).", "rev-vdW-DF2 single point on a slab in our DFT code, with a search for lower electronic states, 3 runs (48 to 54 atoms): 25 to 503 s each on 16 vCPUs (Intel Xeon).", "r²SCAN+rVV10 single point on a slab in our DFT code, with a search for lower electronic states, 2 runs (48 to 54 atoms): 90 to 114 s each on 16 vCPUs (AMD EPYC).", "optB88-vdW single point on a slab in our DFT code, with a search for lower electronic states, 2 runs (48 to 54 atoms): 31 to 50 s each on 16 vCPUs (AMD EPYC).", "RPBE single point on a slab in our DFT code, with a search for lower electronic states, 2 runs (48 to 54 atoms): 24 to 30 s each on 16 vCPUs (AMD EPYC).", "searches for saddles and their ends with a learned potential, and not DFT (54 atoms): 35 s on one shared H100.", "rev-vdW-DF2 force constants of an adsorbate by finite differences in our DFT code (54 atoms): 491 s on 16 vCPUs (AMD EPYC)."]}